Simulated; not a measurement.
{"step": "Ru(C2H5)Cl(CO)3* + H* → RuCl(CO)3* + C2H6*", "face": "Ru(0001)", "about": "Part of a network of reactions for the thermal atomic layer deposition of Ru on itself. The slab was cut from the crystal at rev-vdW-DF2's lattice (a = 2.711, c = 4.276 Å), and is 6.4 Å thick, with its lowest 50% of atoms held. In rev-vdW-DF2's tests of this slab with Cl, CO and an adatom, a finer k-mesh than the energies' moved an energy of adsorption by up to 0.01 eV (0.5%), a wider cell (where the site was the same) by 0.01 eV (0.6%), and more held layers by 0.07 eV (3.3%), where the percentages are of those energies' mean size.", "method": "Plane-wave PAW DFT in our DFT code. rev-vdW-DF2 made the structures and vibrations, from starts that learned potentials proposed, and r²SCAN+rVV10, optB88-vdW and RPBE are single points on those structures. optB88-vdW is close kin to rev-vdW-DF2, so their agreement shows little, and RPBE has no dispersion, so it binds large fragments too weakly. A star marks what is adsorbed. Each fragment is alone in its cell on a clean face, where a film that grows is crowded and rough. Energies are electronic, with no zero-point energy unless they say so. The slab is Ru100, with its lowest 50 atoms held, in a cell of 1.59 nm² by 27.5 Å, with a dipole correction. Its k-mesh is 2×2 shifted for structures and 3×3 shifted for energies, which are extrapolated from a Gaussian smearing of 0.2 eV. Each energy had a search for lower electronic states. rev-vdW-DF2's also tested for a magnet, and the other methods have spin only where it found one. Wavenumbers are with the slab held still, so by the reduced mass the stretch of a bond to one of its atoms is too low, by up to about half where that atom is much the lighter. Reactants and products are each at their lowest found, and apart, from runs that aren't among those timed here. Atoms count as bonded within 1.22 times the sum of their covalent radii plus 0.1 Å, and hollows of different stacking aren't told apart.", "search": "The learned potential PET-MAD began 18 scans and 40 guesses with the bonds half made, and refined the lowest, which it also tried at 24 other places. Another learned potential climbed from 32 copies of the lowest tops. DFT tried 4 of the lowest paths, and a lower one may exist. Moves between sites and conformers are taken to be faster than the step. One calculator jumped between all these structures, which is the likely cause of any warning on its trajectory's energy.", "known_errors": ["Against 15 barriers of small molecules on Ru, Rh, Ir and NiAl, derived from measurements (three are those of functionals that match molecular beams, one of them RPBE), the mean absolute error was 0.41 eV (46% of the mean size) in rev-vdW-DF2, 0.50 (55%) in r²SCAN+rVV10, 0.35 (39%) in optB88-vdW and 0.16 (18%) in RPBE. On average rev-vdW-DF2 put the 7 from the gas 0.56 eV (77%) too low, the 5 splittings on the surface 0.29 eV (31%) too low and the 3 recombinations 0.28 eV (22%) too high. In rev-vdW-DF2, 29 differences between them of over 0.2 eV (0.87 on average) were 58% off, and 86% had the right sign. So rev-vdW-DF2 missed our pass mark (0.2 eV and 25%, with differences under 50% off and 85% right in sign). RPBE met it. Trends between faces are barely tested. No measured case had a halogen, a precursor or a large ligand, or was on Mo or a silicide.", "In all 26 whole reactions that were checked against tabulated enthalpies (of metal halides, carbonyls and RuO₄), all four methods put the way from the gaseous precursor to the film too far uphill, by a mean 1.6 to 1.9 eV a molecule (47% to 57% of the mean size). Their spread doesn't show this error, and how it's shared among the steps is unknown.", "A random 162 steps were searched again on PET-MAD alone, about three times as hard and from another seed. In rev-vdW-DF2 its top was over 0.1 eV lower (about 14% of a typical barrier) in 24, and that much higher in 11. Only 10 of the lower ones were converged saddles that lead to the products, and those were at most 0.5 eV lower.", "As a test of the program alone, VASP made r²SCAN+rVV10 single points on the same structures for 1099 steps of smaller fragments without spin. Its barriers differed from our DFT code's by a mean 0.004 eV (0.6% of their mean size), and by at most 0.03."], "outcome": "The top is a saddle that was converged on DFT's forces, with a negative curvature along its mode. DFT relaxations from its two sides gave the structures before and after it. Those could stop at 0.05 eV/Å, so either may be a shelf and no true minimum.", "top_above_the_reactants_eV": {"rev-vdW-DF2": 1.18, "r²SCAN+rVV10": 1.25, "optB88-vdW": 1.16, "RPBE": 1.08, "range": "0.17 eV, 15% of their mean size (0.09 eV without RPBE)"}, "reaction_energy_eV": {"rev-vdW-DF2": -0.39, "r²SCAN+rVV10": -0.41, "optB88-vdW": -0.45, "RPBE": -0.57, "range": "0.18 eV, 40% of their mean size (0.06 eV without RPBE)", "signs": "agree"}, "rates": {"about": "By transition-state theory, at kT/h over the highest in free energy of the top and the two sides, with no tunnelling, diffusion or count of equivalent paths. Where two fragments meet, a constant is per site, and is to be multiplied by both coverages. The adsorbate's atoms vibrate harmonically on a rigid slab, with imaginary modes and those under 50 cm⁻¹ raised to that, which understates the entropy of what is loosely bound.", "°C": [200, 300, 400], "forward": {"rev-vdW-DF2_zero_point_change_to_the_top_eV": 0.01, "rev-vdW-DF2_prefactor_over_the_top_at_300_°C_per_s": "1.4e+13", "log10_rate_constant_per_s": {"rev-vdW-DF2": [0.4, 2.7, 4.3], "r²SCAN+rVV10": [-0.3, 2.1, 3.8], "optB88-vdW": [0.7, 2.9, 4.4], "RPBE": [1.5, 3.6, 5.0], "range": [1.8, 1.5, 1.2], "range_without_RPBE": [1.0, 0.8, 0.6]}}, "backward": {"rev-vdW-DF2_zero_point_change_to_the_top_eV": -0.08, "rev-vdW-DF2_prefactor_over_the_top_at_300_°C_per_s": "5.6e+11", "log10_rate_constant_per_s": {"rev-vdW-DF2": [-4.1, -1.4, 0.6], "r²SCAN+rVV10": [-5.0, -2.1, -0.1], "optB88-vdW": [-4.6, -1.8, 0.3], "RPBE": [-5.0, -2.1, 0.0], "range": [0.9, 0.7, 0.7], "range_without_RPBE": [0.9, 0.7, 0.7]}}}, "in_rev-vdW-DF2": {"apart": {"Ru(C2H5)Cl(CO)3*": "Ru to 3 Ru; C to 1 Ru (×2); C to 3 Ru; Cl to 1 Ru", "H*": "H to 3 Ru", "RuCl(CO)3*": "Ru to 3 Ru; C to 1 Ru (×2); C to 3 Ru; Cl to 1 Ru", "C2H6*": "no bond to the slab"}, "along_the_path": {"before": {"eV_against_the_top_on_the_structures_mesh": -0.2, "parting_Ru1–C2_Å": 2.24, "forming_C2–H16_Å": 2.23, "bonded": "Ru to 3 Ru; C to 1 Ru; C to 2 Ru; O to 1 Ru; Cl to 1 Ru; H to 1 Ru"}, "top": {"eV_against_the_top_on_the_structures_mesh": 0.0, "parting_Ru1–C2_Å": 2.37, "forming_C2–H16_Å": 1.59, "bonded": "Ru to 3 Ru; C to 1 Ru; C to 2 Ru; O to 1 Ru; Cl to 1 Ru; H to 1 Ru"}, "after": {"eV_against_the_top_on_the_structures_mesh": -1.11, "parting_Ru1–C2_Å": 4.39, "forming_C2–H16_Å": 1.12, "bonded": "Ru to 3 Ru; C to 3 Ru; O to 1 Ru (×2); C to 2 Ru; Cl to 3 Ru"}}, "at_the_top": {"bonds_to_the_slab_Å": {"Ru1–Ru(s)": [2.72, 2.73, 2.79], "C9–Ru(s)": [2.02], "C13–Ru(s)": [2.03, 2.39], "O14–Ru(s)": [2.24], "Cl15–Ru(s)": [2.39], "H16–Ru(s)": [1.91]}, "own_bonds_Å": {"Ru1–C2": 2.37, "C2–C5": 1.51, "Ru1–C9": 2.1, "C9–O10": 1.19, "Ru1–C11": 1.93, "C11–O12": 1.15, "Ru1–C13": 2.03, "C13–O14": 1.23, "Ru1–Cl15": 2.56, "Ru1–H16": 1.78}, "bader_charge_e": -0.93, "bader_charges_e": {"Ru1": 0.68, "C2": -0.15, "C5": 0.04, "C9": 0.74, "O10": -1.1, "C11": 0.98, "O12": -1.09, "C13": 0.53, "O14": -1.09, "Cl15": -0.46}, "work_function_eV": {"clean": 5.29, "with_it": 5.28}, "d_band_centre_of_the_bonded_atoms_when_clean_eV": -1.46, "largest_move_of_a_slab_atom_Å": 0.16, "wavenumbers_cm-1": "794i 35 48 56 68 74 89 106 120 135 156 178 195 202 233 242 274 283 311 358 375 391 409 427 437 450 506 552 678 733 946 965 1032 1154 1202 1359 1393 1423 1428 1489 1509 1746 2011 2907 2914 2960 3014 3028", "structure_Å": "Ru1 0.00 0.00 2.28; C2 -1.01 -1.87 3.33; H3 -0.88 -2.82 2.79; H4 -0.30 -1.89 4.16; C5 -2.44 -1.67 3.79; H6 -3.14 -1.59 2.95; H7 -2.75 -2.53 4.40; H8 -2.55 -0.76 4.41; C9 1.59 -1.36 2.11; O10 2.16 -2.07 2.87; C11 0.50 0.48 4.08; O12 0.81 0.76 5.15; C13 1.33 1.43 1.75; O14 2.40 1.88 2.16; Cl15 -2.15 1.39 2.41; H16 -1.08 -1.34 1.82; Ru(s) -1.17 -0.85 -0.02; Ru(s) 0.23 1.56 0.05; Ru(s) 1.58 -0.86 0.15; Ru(s) 2.98 1.58 0.02; Ru(s) -2.48 1.54 0.04"}}, "notes": ["Whatever has over nine atoms other than H is in a wider cell than the rest. Each energy is taken against its own cell's clean slab."], "doubts": ["Some of these results are doubtful; see the notes after them."], "notes_on_the_results": {"doubts": ["Ru(C2H5)Cl(CO)3* has a ligand that touches its Ru only by another atom than the usual C, which is 2.72 Å away.", "RuCl(CO)3* has a ligand that touches its Ru only by another atom than the usual C, which is 2.65 Å away."]}, "run_times": ["a search for a fragment's poses with the learned potential PET-MAD (115 atoms): 1,087 s on 16 vCPUs (AMD EPYC).", "a search for a step's saddles with the learned potential PET-MAD (116 atoms): 3,239 s on 16 vCPUs (AMD EPYC).", "rev-vdW-DF2 search for a saddle and its ends in our DFT code, with the learned potential PET-MAD choosing the steps, 2 runs (116 atoms): 1,649 to 4,019 s each on 16 vCPUs (AMD EPYC, Intel Xeon).", "rev-vdW-DF2 relaxation of a slab in our DFT code (100 atoms): 82 s on 16 vCPUs (AMD EPYC).", "rev-vdW-DF2 single point on a slab in our DFT code, with a search for lower electronic states, 2 runs (100 atoms): 43 to 1,062 s each on 16 vCPUs (AMD EPYC).", "r²SCAN+rVV10 single point on a slab in our DFT code, with a search for lower electronic states, 2 runs (100 to 116 atoms): 330 to 445 s each on 16 vCPUs (AMD EPYC).", "optB88-vdW single point on a slab in our DFT code, with a search for lower electronic states, 2 runs (100 to 116 atoms): 94 to 304 s each on 16 vCPUs (AMD EPYC, Intel Xeon).", "RPBE single point on a slab in our DFT code, with a search for lower electronic states, 2 runs (100 to 116 atoms): 73 to 334 s each on 16 vCPUs (AMD EPYC, Intel Xeon).", "searches for saddles and their ends with a learned potential, and not DFT (116 atoms): 20 s on one shared H100.", "a run of our DFT code that needed more memory (116 atoms): 1,070 s on 16 vCPUs (AMD EPYC).", "rev-vdW-DF2 single point on a slab in our DFT code, with a search for lower electronic states (116 atoms): 1,721 s on 32 vCPUs (Intel Xeon).", "rev-vdW-DF2 force constants of an adsorbate by finite differences in our DFT code, 3 runs (116 atoms): 1,186 to 2,642 s each on 16 vCPUs (AMD EPYC, Intel Xeon)."]}